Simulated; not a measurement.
{"formula": "LiGeVO5", "space_group": "P2_1/m", "property": "effective masses", "method": {"name": "r²SCAN without spin–orbit coupling or phonons, as the bare bands' conductivity masses, averaged over each edge's carriers at 300 K", "program": "The DFT code and BoltzTraP2 26.3.1"}, "notes": ["A carrier's mass is the harmonic mean over directions.", "The distance to the next band is the least at one k-point, among the states within 0.1 eV of the edge.", "Coordinates of k are in the reciprocal axes of the conventional cell.", "The remaining notes are on the crystal's structure and ground state.", "In a chromate or an alkali metal's vanadate, the gap in r²SCAN can be too wide, as four were by 15 to 23% in our tests."], "caution": "Some of these results are doubtful; see the notes after them.", "values": {"electron_mass_mₑ": 4.9, "electron_masses_by_direction_mₑ": {"along b": 2.2, "normal to the ab plane": 9.6, "along a": 23}, "electron_density_of_states_mass_mₑ": 9.0, "effective_density_of_conduction_states_at_300_K_per_cm3": 6.7e+20, "conduction_bottom_at": "near k = (0.02, 0.43, 0.44)", "distance_to_the_next_conduction_band_eV": 0.0, "hole_mass_mₑ": 2.3, "hole_masses_by_direction_mₑ": {"at 11° from c": 1.4, "along b": 1.9, "at 11° from the normal to the bc plane": 13}, "hole_density_of_states_mass_mₑ": 2.9, "effective_density_of_valence_states_at_300_K_per_cm3": 1.3e+20, "valence_top_at": "Γ", "distance_to_the_next_valence_band_eV": 0.38}, "structure": {"cell": {"a": 4.693, "b": 6.304, "c": 6.529, "beta": 94.64}, "sites": [["Li", "2a", 0, 0, 0], ["Ge", "2e", 0.4777, 0.25, 0.7522], ["V", "2e", 0.6113, 0.25, 0.2491], ["O", "2e", 0.2736, 0.25, 0.1876], ["O", "2e", 0.6423, 0.25, 0.5216], ["O", "2e", 0.7412, 0.25, 0.955], ["O", "4f", 0.2577, 0.0257, 0.7659]], "relaxed_in": "r²SCAN", "starting_structure": "a calculated one from the Alexandria database"}, "ground_state": {"method": "r²SCAN", "program": "dft", "energy_above_hull_meV_per_atom": 53, "magnetic_order": "none"}, "notes_on_the_results": {"notes": ["The remaining notes are on the crystal's structure and ground state.", "Learned potentials relaxed some other structures of this formula and put them higher, and DFT didn't calculate them, so one may still be lower."], "on_the_method": {"known_error": "We have no test on bands as narrow as its electrons', whose masses depend strongly on the functional, and whose real carriers often hop as small polarons, while in our tests the holes' masses of nine semiconductors were 13% off HSE06's."}}, "run_times": {"this_property": ["r²SCAN single point with band energies, 5 runs (16 atoms, 48 k-points): from 9 s (bands at 84 k-points) to 24 s (bands at 320 k-points) on 16 vCPUs (Intel Xeon), summing to 73 s.", "r²SCAN single point with band energies (16 atoms, 48 k-points, bands at 1 k-point): 7 s on 4 vCPUs (Intel Xeon).", "BoltzTraP2, band interpolation and Boltzmann transport (16 atoms, 6 bands, 589 irreducible k-points): 8 s on 4 vCPUs (AMD EPYC).", "Together these used 20 vCPU-minutes."]}}